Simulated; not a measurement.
{"formula": "CsNa2SbBr6", "space_group": "R3", "property": "effective masses", "method": {"name": "r²SCAN+rVV10 without spin–orbit coupling or phonons, as the bare bands' conductivity masses, averaged over each edge's carriers at 300 K", "program": "The DFT code and BoltzTraP2 26.3.1"}, "notes": ["A carrier's mass is the harmonic mean over directions.", "The distance to the next band is the least at one k-point, among the states within 0.1 eV of the edge.", "Spin–orbit coupling on its heavy atoms can change the masses markedly.", "Coordinates of k are in the reciprocal axes of the conventional cell.", "The remaining notes are on the crystal's structure and ground state.", "The gap of a halide in r²SCAN+rVV10 is typically 25 to 35% too narrow, by our tests.", "With spin–orbit coupling a gap in r²SCAN+rVV10 is usually too narrow, so it needn't be nearer the real one than the gap without."], "caution": "Some of these results are doubtful; see the notes after them.", "structure": {"cell": {"a": 7.545, "c": 20.467}, "sites": [["Cs", "3a", 0, 0, 0], ["Na", "3a", 0, 0, 0.2107], ["Na", "3a", 0, 0, 0.7391], ["Sb", "3a", 0, 0, 0.5473], ["Br", "9b", 0.0025, 0.3305, 0.4735], ["Br", "9b", 0.1254, 0.7797, 0.3005]], "relaxed_in": "r²SCAN+rVV10", "starting_structure": "a calculated one from the Alexandria database"}, "values": {"electron_mass_mₑ": 11, "electron_masses_by_direction_mₑ": {"in the ab plane": 8.5, "along c": 31}, "electron_density_of_states_mass_mₑ": 16, "effective_density_of_conduction_states_at_300_K_per_cm3": 1.6e+21, "conduction_bottom_at": "near k = (0.4, −0.29, 0.17)", "distance_to_the_next_conduction_band_eV": 0.05, "hole_mass_mₑ": 10, "hole_masses_by_direction_mₑ": {"in the ab plane": 9.0, "along c": 13}, "hole_density_of_states_mass_mₑ": 15, "effective_density_of_valence_states_at_300_K_per_cm3": 1.4e+21, "valence_top_at": "near k = (0.4, −0.29, 0.17)", "distance_to_the_next_valence_band_eV": 0.57}, "ground_state": {"method": "r²SCAN+rVV10", "program": "dft", "energy_above_hull_meV_per_atom": 59, "magnetic_order": "none"}, "notes_on_the_results": {"on_the_method": {"known_error": "We have no test on bands as narrow as its electrons' and holes', whose masses depend strongly on the functional, and whose real carriers often hop as small polarons."}}, "run_times": {"this_property": ["r²SCAN+rVV10 single point with band energies, 3 runs (10 atoms, 3×3×3 k-mesh): from 10 s (bands at 2 k-points) to 19 s (bands at 35 k-points) on 4 vCPUs (Intel Xeon), summing to 45 s.", "r²SCAN+rVV10 single point with band energies, 3 runs (10 atoms, 3×3×3 k-mesh): from 8 s (bands at 235 k-points) to 32 s (bands at 320 k-points) on 16 vCPUs, summing to 71 s.", "BoltzTraP2, band interpolation and Boltzmann transport (10 atoms, 4 bands, 251 irreducible k-points): 3 s on 4 vCPUs (AMD EPYC).", "Together these used 22 vCPU-minutes."]}}